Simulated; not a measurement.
{"formula": "HfNbAu6", "space_group": "C2/m", "property": "orbital make-up of the electronic states", "method": {"name": "r²SCAN, with Löwdin's projections of the states", "program": "our DFT code", "known_error": "In our tests on 61 crystals, our DFT code and VASP agreed within 0.05 eV on a centre and 1 point on a share nine times in ten, but another choice of orbitals often changes a share by 10 to 60% of itself, and typically moves a centre by 0.1 eV, or by 0.3 for an early metal's d and 0.7 for a metal's p."}, "notes": ["Our DFT code projects the states on free atoms' orbitals, made orthogonal by Löwdin's method, and our own script averages over energy, so counts and shares are approximate.", "A shell's centre is the mean energy of the middle 80% of its filled states, over all its element's atoms, and its marks are the means around their 10% and 90% points. Its count includes its share of the bonds, so a formally empty shell has one too.", "Energies are from the Fermi level, and states are counted down to −12 eV, or −17 for Hf 5d and Nb 4d. A shell may have gaps between its marks, so its centre is a mean and needn't be a level. Weight in a distant band can pull a mark far out, and the centre too.", "Densities of states are of both spins, and are converged to about 5%, except beside narrow peaks and in dips. Those at the Fermi level are averaged over about 0.1 eV, so beside a steep edge they take in its tail.", "The rest of the states lies in shells that aren't named, such as most elements' outer s, or in no orbital, as between the atoms. Most metals' empty p shells aren't projected on, so their neighbours' counts and shares take in part of that weight.", "These states are calculated without spin–orbit coupling, which would split Au 5d and Hf 5d."], "values": {"filled_shells": {"Hf 5d": {"electrons_per_atom": 3.1, "centre_eV": -3.21, "lower_mark_eV": -6.9, "upper_mark_eV": -0.3}, "Nb 4d": {"electrons_per_atom": 4.4, "centre_eV": -2.53, "lower_mark_eV": -6.6, "upper_mark_eV": -0.2}, "Au 5d": {"electrons_per_atom": 9.6, "centre_eV": -5.03, "lower_mark_eV": -6.8, "upper_mark_eV": -3.1}}, "states_at_the_fermi_level_per_eV_per_atom": 0.52, "mean_states_per_eV_per_atom_in_ranges_from_the_fermi_level": {"−1.5 to 0 eV": 0.52, "−0.3 to 0 eV": 0.57, "0 to 0.3 eV": 0.49, "0 to 1.5 eV": 0.6}, "shares_at_the_fermi_level_percent": {"Nb 4d": 40, "Hf 5d": 26, "Au 5d": 16, "the rest": 19}, "states_at_the_fermi_level_per_eV_per_atom_of_its_element": {"Hf 5d": 1.07, "Nb 4d": 1.69, "Au 5d": 0.11}}, "structure": {"cell": {"a": 8.666, "b": 4.351, "c": 8.671, "beta": 119.92}, "sites": [["Hf", "2a", 0, 0, 0], ["Nb", "2d", 0, 0.5, 0.5], ["Au", "4i", 0.1269, 0, 0.3771], ["Au", "4i", 0.2474, 0, 0.7488], ["Au", "4i", 0.3772, 0, 0.1271]], "relaxed_in": "r²SCAN", "starting_structure": "a calculated one from the Alexandria database"}, "ground_state": {"method": "r²SCAN", "program": "our DFT code", "energy_above_hull_meV_per_atom": 95, "magnetic_order": "none"}, "notes_on_the_results": {"notes": ["Within 1.5 eV of the Fermi level the density of states, per eV and atom and averaged over about 0.1 eV, is highest (0.78) at +1.00 eV. Within 1.5 eV of the Fermi level it is lowest (0.37) at +0.50 eV."]}, "run_times": {"this_property": ["Our DFT code, r²SCAN single point with density of states (8 atoms, 10×10×10 k-mesh, 18×18×18 k-mesh for the density of states): 3.4 min on 16 vCPUs (Intel Xeon)."]}}